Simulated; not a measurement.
{"formula": "Sc2CoCu", "space_group": "P4/mmm", "property": "magnetic ground state among collinear orders", "method": {"name": "r²SCAN", "program": "dft", "known_error": "On metals of V to Ni other than oxides and halides in our tests, it told rightly whether a magnet has a net moment or is an antiferromagnet in 82 of 96, made strong magnets' net moments 14% too large on average, and gave moments to 13 of 22 that have no magnetic order. Its competing phases and elements may have used any of our builds. Put on one zero, their energies agreed within 0.13 meV per atom in nine of ten, but about one magnetic run in fifty ended in another state."}, "notes": ["The moments are spins alone, and a site's is that within a sphere whose radius is about 0.4 of its atom's shortest bond.", "Plain r²SCAN's moments in the antiferromagnetic metals that we tested were about right where the measured ones are large, but 1 to 2 μB too high where those are about 2 μB or less. Plain r²SCAN also gives moments, small or large, to many metals that have no magnetic order."], "caution": "Some of these results are doubtful; see the notes after them.", "values": {"magnetic_order": "antiferromagnetic", "kind_of_order_is_decided_in_this_method": true, "net_moment_μB_per_formula_unit": 0.0, "site_moments_μB": {"Sc": [0.18, -0.18], "Co": [1.32, -1.32]}, "list_of_orders": [{"order": "the ground state's order (spins opposed in none of the Co–Co pairs at 3.20 Å and 1/3 at 6.40 Å)", "energy_meV_per_magnetic_atom": -0.3}, {"order": "parallel spins", "energy_meV_per_magnetic_atom": 0}, {"order": "spins opposed in none of the Co–Co pairs at 3.20 Å and 1/6 at 6.40 Å", "energy_meV_per_magnetic_atom": 5.8}, {"order": "spins opposed in 1/4 of the Co–Co pairs at 3.20 Å and 2/3 at 6.40 Å", "energy_meV_per_magnetic_atom": 78}, {"order": "spins opposed in all of the Co–Co pairs at 3.20 Å and none at 6.40 Å", "energy_meV_per_magnetic_atom": 158}]}, "structure": {"cell": {"a": 3.178, "c": 6.455}, "sites": [["Sc", "2g", 0, 0, 0.2381], ["Co", "1c", 0.5, 0.5, 0], ["Cu", "1d", 0.5, 0.5, 0.5]], "relaxed_in": "r²SCAN", "starting_structure": "a calculated one from the Alexandria database"}, "ground_state": {"method": "r²SCAN", "program": "dft", "energy_above_hull_meV_per_atom": 0}, "notes_on_the_results": {"notes": ["By their coarse meshes of k-points, the list's energies can be several meV off.", "Learned potentials relaxed some other structures of this formula and put them higher, and DFT didn't calculate them, so one may still be lower.", "Spins are parallel out to 6.36 Å, and opposed in all of the Co–Co pairs at 6.45 Å and in none at 7.11 Å. The spins form alternating (001) layers, 6.5 Å apart.", "This is the lowest state found from nine collinear starts. The list's distances and energies, per Co, are from rougher runs with fewer k-points, on the structure relaxed from parallel spins. With the two compared states relaxed and with the full k-points, this state lies 4.5 meV per Co below parallel spins. The list leaves out further states, from +90 up."]}}